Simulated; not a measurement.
{"formula": "NaMgIrH4", "space_group": "P2_1/m", "property": "Bader charges", "method": {"name": "r²SCAN, with Bader's analysis of the density", "program": "our DFT code", "known_error": "In our tests on over 100 crystals, our DFT code's and VASP's mean charges of an element differed by 0.01 e in the median, and by about 0.3 e at most, in perchlorates, where our DFT code's match a calculation with all the electrons."}, "notes": ["Sites are numbered by element in the order of the structure's list, and are given only where an element's atoms differ by 0.05 e or more.", "A Bader charge is not an oxidation state: in a salt it's usually smaller, and in an alloy it also counts how the atoms share the space.", "Our own script averages the atoms' charges, and gives any maximum of the density on a bond between two like atoms of a non-metal or metalloid to those atoms.", "The values leave out spin–orbit coupling.", "The remaining notes are on the crystal's structure and ground state.", "The gap in r²SCAN is typically 20 to 30% too narrow, by our tests."], "values": {"mean_charges_e": {"Na": 0.85, "Mg": 1.65, "Ir": -0.82, "H": -0.42}, "charges_of_unlike_sites_e": {"H1": -0.46, "H2": -0.46, "H3": -0.38}, "mean_basin_volumes_Å3": {"Na": 9.4, "Mg": 5.8, "Ir": 23.6, "H": 9.6}}, "structure": {"cell": {"a": 5.333, "b": 4.818, "c": 6.188, "beta": 101.63}, "sites": [["Na", "2e", 0.1265, 0.25, 0.3869], ["Mg", "2e", 0.6643, 0.25, 0.9608], ["Ir", "2e", 0.1309, 0.25, 0.8878], ["H", "2e", 0.3551, 0.25, 0.1139], ["H", "2e", 0.8693, 0.25, 0.684], ["H", "4f", 0.2603, 0.0182, 0.7495]], "relaxed_in": "r²SCAN", "starting_structure": "a calculated one from the Alexandria database"}, "ground_state": {"method": "r²SCAN", "program": "our DFT code", "energy_above_hull_meV_per_atom": 39, "magnetic_order": "none"}, "run_times": {"this_property": ["Our DFT code, r²SCAN single point with Bader charges (14 atoms, 240 k-points): 26 s on 4 vCPUs (Intel Xeon)."]}}